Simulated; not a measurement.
{"formula": "Sr2RhSn8", "space_group": "P4/mmm", "property": "electric field gradients and quadrupole couplings", "method": {"name": "r²SCAN", "program": "dft", "known_error": "In our tests on 74 crystals, 83 quadrupole couplings of various elements lay typically 10% from the measured ones, and within 25% four times in five, though small ones can be far off."}, "notes": ["The gradients are for atoms at rest. Vzz is the tensor's principal value of largest size. A coupling is the size of eQVzz/h, for the isotope's tabulated quadrupole moment Q (Stone, IAEA, INDC(NDS)-0833, 2021). A site's number counts its element's sites in the structure's order.", "Spin–orbit coupling is left out, which can move the gradients at and beside Sn. In our tests it moved some heavy elements' by next to nothing, and Bi's in Bi₂Se₃ by over half.", "The remaining notes are on the crystal's structure and ground state.", "r²SCAN puts grey tin, the reference for Sn, about 0.1 eV per atom too far below white tin, the metal (against the real difference in Mehl et al., arXiv:2010.07168). So a metal's formation energy can be about 0.1 eV too high for each Sn atom, as our fit to measured intermetallics also finds, with a wide scatter. That changes its energy above the hull only where elemental Sn is a competing phase."], "caution": "Some of these results are doubtful; see the notes after them.", "structure": {"cell": {"a": 4.77, "c": 12.705}, "sites": [["Sr", "2g", 0, 0, 0.3042], ["Rh", "1a", 0, 0, 0], ["Sn", "2e", 0, 0.5, 0.5], ["Sn", "2h", 0.5, 0.5, 0.3018], ["Sn", "4i", 0, 0.5, 0.1171]], "relaxed_in": "r²SCAN", "starting_structure": "a calculated one from the Alexandria database"}, "values": {"sites": {"Sr": {"Vzz_1e21_V_per_m2": 1.17, "asymmetry": 0.0, "Vzz_axis": "along c", "isotope": "87Sr", "quadrupole_coupling_size_MHz": 8.66, "highest_NQR_line_MHz": 1.44}, "Rh": {"Vzz_1e21_V_per_m2": null}, "Sn1": {"Vzz_1e21_V_per_m2": 12.4, "asymmetry": 0.11}, "Sn2": {"Vzz_1e21_V_per_m2": 14.5, "asymmetry": 0.0}, "Sn3": {"Vzz_1e21_V_per_m2": 17.0, "asymmetry": 0.11}}}, "ground_state": {"method": "r²SCAN", "program": "dft", "energy_above_hull_meV_per_atom": 81, "magnetic_order": "none"}, "notes_on_the_results": {"notes": ["In 10²¹ V/m², Vzz comes out as under 0.005 in size at Rh. That isn't given as a value, since it changes much with the k-points.", "At Sr, a coarser mesh of k-points changes the gradient by 6%.", "At Sn1, Sn2 and Sn3, a coarser mesh of k-points may change the gradient by up to a quarter, or by 0.04 × 10²¹ V/m² where it is small."]}, "run_times": {"this_property": ["r²SCAN single point with electric field gradients (11 atoms, 845 k-points): 17 s on 16 vCPUs (Intel Xeon).", "r²SCAN single point with electric field gradients (11 atoms, 324 k-points): 16 s on 4 vCPUs (AMD EPYC).", "Together these used 5.6 vCPU-minutes."]}}